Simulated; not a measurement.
{"material": "amorphous Si₆₄Al₃₁Ca₅ oxide", "family": "silicate glasses and oxynitrides", "design": {"base": "Si", "second": "Ca", "second_percent": 5, "third": "Al", "third_percent": 31, "fourth": null, "fourth_percent": 0, "nitrogen": 0}, "nominal_atomic_percent": {"Al": 11.09, "Ca": 1.79, "O": 64.22, "Si": 22.9}, "method": "One cell of this glass, which learned potentials quenched from the melt and DFT then relaxed. One cell's values scatter about the glass's. Springs kept the hot anions from pairing. So fast a quench leaves more disorder than a real glass has, and the composition may really crystallise or unmix. VASP then calculated the cells in r²SCAN+rVV10 at one k-point, without spin. A cell counts as relaxed if no force is over 0.15 eV/Å. A learned potential proposes how the ions follow a strain or a field, and directions in which it slides are pinned. That can leave one cell's modulus a fifth too high. The moduli are Voigt's averages, an upper bound. Neighbours are counted within 1.32 times the cation's usual distance to its three nearest anions, and their means are over the cations. The mean bond length averages each kind of bond's median. The formation energy is from the elements' crystals and molecules, whose runs had their own cutoff and k-meshes, with no correction. The electrons' responses are plain r²SCAN's. The spectrum is of independent electrons on a finer mesh, with the empty bands raised by HSE06's shift. Tauc's line is fitted where α is 30,000 to 200,000 per cm, and no gap is given where it ends well below the cells' lowest transitions. The index is at 633 nm, from ε∞ in a finite field, with that spectrum's dispersion.", "check_against_measurements": {"summary": "Against measurements on dense films and bulk glasses of oxides and oxynitrides, this method's mean error, and its root-mean-square error in a change, were: density 1% low and 5% (45 cases); Young's modulus 18% low and 21% (29 cases); index 1% high and 3% (34 cases); dielectric constant κ 3% low and 37% (76 cases); Tauc gap 13% low and 23% (31 cases, and 1 with no value). Over amorphous materials of all sorts, they were 1% high and 2% for 50 bond lengths, and 1% high and 13% for 53 coordination numbers. No formation energy or thermal conductivity was compared.", "properties": {"density": {"bar": "met", "least_change_taken_as_resolved": "12%"}, "Young's modulus": {"bar": "missed, with an error in a change of 21% (23% among films), against a bar of 11% and 64% for predicting no change", "least_change_taken_as_resolved": "26%"}, "refractive index": {"bar": "missed, with an error in a change of 4.1% among films, against a bar of 3.5% and 19% for predicting no change", "least_change_taken_as_resolved": "7%"}, "dielectric constant κ": {"bar": "missed, with an error in a change of 37% (45% among films), against a bar of 15% and 90% for predicting no change", "least_change_taken_as_resolved": "57%"}, "Tauc gap": {"bar": "missed, with an error in a change of 23%, against a bar of 9% and 39% for predicting no change", "least_change_taken_as_resolved": "26%"}, "mean bond length": {"bar": "missed, with an error in a change of 2.7% among films, against a bar of 2% and 22% for predicting no change", "least_change_taken_as_resolved": "4%"}, "mean coordination number": {"bar": "missed, with an error in a change of 13% (15% among films), against a bar of 10% and 69% for predicting no change", "least_change_taken_as_resolved": "17%"}}}, "atoms_in_the_cell": {"Al": 12, "Ca": 2, "O": 66, "Si": 23}, "density_g_per_cm3": 2.324, "youngs_modulus_gpa": 71.917, "mean_coordination": 4.162, "mean_bond_length_angstrom": 1.733, "formation_energy_ev_per_atom": -3.023, "bulk_modulus_gpa": 44.522, "shear_modulus_gpa": 29.216, "failures": [], "structure_from_the_learned_potential": {"cubic_cell_side_angstrom": 11.492, "positions_angstrom": {"Al": [[9.997, 9.154, 1.881], [9.917, 1.699, 6.896], [2.586, 9.734, 5.153], [3.782, 7.813, 9.489], [11.159, 9.002, 10.858], [10.73, 5.024, 2.925], [8.009, 1.57, 11.243], [1.368, 6.533, 4.662], [11.466, 8.846, 5.356], [4.299, 3.256, 10.435], [2.282, 4.762, 2.875], [11.283, 4.665, 6.211]], "Ca": [[0.516, 6.929, 8.069], [5.667, 4.664, 1.806]], "O": [[0.789, 10.792, 8.222], [10.172, 8.292, 4.408], [7.453, 10.124, 9.978], [10.185, 4.984, 7.597], [1.102, 9.935, 10.651], [3.386, 5.22, 1.587], [4.483, 1.807, 11.323], [8.628, 8.276, 2.481], [10.873, 10.474, 2.593], [1.817, 3.141, 3.221], [7.451, 4.435, 5.176], [3.157, 11.062, 9.032], [8.712, 3.057, 0.436], [5.6, 10.854, 8.143], [11.138, 7.277, 10.293], [5.474, 4.459, 11.098], [9.603, 9.58, 0.157], [0.857, 5.872, 3.076], [6.849, 2.706, 7.129], [7.696, 5.399, 0.239], [6.929, 6.128, 7.143], [8.895, 2.209, 5.604], [0.112, 6.363, 5.817], [11.265, 8.039, 1.119], [9.939, 0.018, 7.248], [2.836, 4.137, 10.706], [2.388, 2.418, 8.141], [0.827, 10.42, 4.811], [6.736, 8.543, 8.036], [9.711, 4.774, 10.169], [3.403, 10.212, 6.571], [7.093, 1.803, 9.759], [10.888, 3.406, 2.267], [3.392, 6.781, 10.837], [11.458, 1.272, 3.893], [10.085, 9.817, 9.332], [5.302, 5.904, 5.147], [6.523, 6.632, 9.746], [3.984, 1.108, 3.939], [4.234, 1.172, 7.013], [11.45, 2.563, 6.835], [4.53, 6.955, 8.13], [2.821, 5.475, 4.545], [4.785, 3.151, 8.783], [5.493, 2.351, 2.154], [4.962, 9.029, 9.941], [7.621, 7.131, 4.758], [1.881, 0.06, 2.626], [6.393, 2.09, 4.648], [1.183, 5.772, 0.365], [0.088, 3.339, 9.248], [1.286, 4.644, 7.26], [10.216, 5.554, 0.981], [4.444, 11.435, 1.678], [9.258, 0.49, 10.716], [4.571, 3.808, 3.862], [9.402, 5.902, 3.497], [2.248, 8.52, 8.831], [9.145, 2.702, 8.36], [11.204, 3.967, 4.589], [3.561, 9.981, 3.765], [7.351, 4.324, 9.209], [3.975, 3.776, 6.378], [10.978, 8.955, 7.032], [1.694, 8.183, 5.118], [6.846, 0.733, 0.726]], "Si": [[6.902, 5.924, 5.557], [10.781, 10.326, 7.894], [3.903, 2.641, 7.568], [6.161, 9.662, 9.086], [6.13, 7.055, 8.206], [9.122, 4.566, 0.164], [6.724, 5.204, 10.4], [5.326, 1.122, 0.982], [4.172, 4.76, 5.146], [4.079, 11.176, 7.671], [0.478, 11.291, 3.412], [3.468, 11.357, 2.961], [5.089, 2.237, 3.727], [8.946, 7.405, 3.805], [11.332, 6.615, 0.294], [1.03, 3.193, 7.929], [7.413, 2.827, 8.625], [8.948, 10.469, 10.413], [7.444, 2.856, 5.62], [10.132, 3.982, 8.851], [2.76, 5.5, 0.037], [0.252, 2.808, 3.494], [1.873, 10.088, 9.232]]}}, "structure_relaxed_by_dft": {"cubic_cell_side_angstrom": 11.459, "positions_angstrom": {"Al": [[9.96, 9.119, 1.9], [9.896, 1.706, 6.874], [2.591, 9.692, 5.143], [3.756, 7.799, 9.442], [11.146, 8.992, 10.854], [10.692, 5.01, 2.931], [7.99, 1.559, 11.217], [1.369, 6.506, 4.648], [11.441, 8.796, 5.344], [4.282, 3.227, 10.394], [2.267, 4.744, 2.845], [11.25, 4.654, 6.205]], "Ca": [[0.487, 6.912, 8.054], [5.643, 4.675, 1.813]], "O": [[0.792, 10.783, 8.202], [10.157, 8.276, 4.362], [7.445, 10.088, 9.965], [10.147, 4.977, 7.584], [1.116, 9.935, 10.639], [3.373, 5.199, 1.561], [4.478, 1.756, 11.235], [8.576, 8.233, 2.461], [10.823, 10.453, 2.591], [1.811, 3.123, 3.201], [7.427, 4.422, 5.148], [3.166, 11.059, 9.006], [8.662, 3.046, 0.455], [5.613, 10.833, 8.113], [11.11, 7.269, 10.276], [5.446, 4.423, 11.083], [9.587, 9.563, 0.177], [0.848, 5.86, 3.06], [6.827, 2.699, 7.094], [7.661, 5.393, 0.252], [6.91, 6.082, 7.138], [8.884, 2.206, 5.573], [0.1, 6.354, 5.797], [11.243, 8.021, 1.136], [9.907, 0.024, 7.227], [2.812, 4.098, 10.651], [2.394, 2.413, 8.117], [0.831, 10.374, 4.802], [6.742, 8.513, 8.02], [9.681, 4.759, 10.161], [3.409, 10.171, 6.56], [7.076, 1.779, 9.729], [10.835, 3.391, 2.265], [3.349, 6.743, 10.759], [11.42, 1.264, 3.92], [10.078, 9.794, 9.32], [5.289, 5.898, 5.127], [6.469, 6.608, 9.728], [3.958, 1.109, 3.91], [4.238, 1.172, 6.971], [11.423, 2.582, 6.822], [4.509, 6.959, 8.074], [2.81, 5.448, 4.514], [4.793, 3.155, 8.745], [5.46, 2.344, 2.108], [4.945, 9.004, 9.9], [7.609, 7.13, 4.782], [1.859, 0.058, 2.608], [6.381, 2.072, 4.606], [1.16, 5.722, 0.36], [0.082, 3.32, 9.24], [1.283, 4.662, 7.277], [10.172, 5.549, 1.002], [4.421, 11.388, 1.655], [9.256, 0.503, 10.681], [4.57, 3.8, 3.83], [9.359, 5.874, 3.506], [2.231, 8.519, 8.801], [9.116, 2.691, 8.332], [11.181, 3.962, 4.583], [3.55, 9.949, 3.75], [7.331, 4.304, 9.196], [3.964, 3.762, 6.342], [10.95, 8.93, 7.016], [1.705, 8.146, 5.115], [6.835, 0.701, 0.726]], "Si": [[6.885, 5.908, 5.548], [10.754, 10.303, 7.874], [3.906, 2.637, 7.535], [6.159, 9.637, 9.062], [6.112, 7.032, 8.18], [9.085, 4.554, 0.186], [6.687, 5.182, 10.381], [5.31, 1.097, 0.951], [4.164, 4.748, 5.115], [4.09, 11.149, 7.643], [0.468, 11.256, 3.414], [3.448, 11.319, 2.937], [5.074, 2.225, 3.688], [8.91, 7.385, 3.798], [11.294, 6.595, 0.309], [1.039, 3.197, 7.929], [7.384, 2.812, 8.597], [8.938, 10.445, 10.398], [7.427, 2.84, 5.584], [10.096, 3.971, 8.839], [2.737, 5.463, 0.014], [0.245, 2.792, 3.488], [1.88, 10.089, 9.215]]}}, "run_times": ["melt and quench on the learned potential PET-MAD-S 1.6 (with VASP's single points, to correct its pressure), 6 runs (98 to 103 atoms): 6,638 to 7,495 s each on 4 vCPUs (AMD EPYC).", "r²SCAN+rVV10 relaxation in VASP, 6 runs (98 to 103 atoms): 307 to 1,098 s each on 16 vCPUs (AMD EPYC, Intel Xeon).", "r²SCAN response to a field in VASP, 4 runs (98 to 103 atoms): 1,073 to 1,875 s each on 16 vCPUs (AMD EPYC).", "r²SCAN+rVV10 force constants in VASP, 4 runs (98 to 103 atoms): 464 to 950 s each on 16 vCPUs (AMD EPYC).", "r²SCAN+rVV10 elastic constants in VASP, 6 runs (98 to 103 atoms): 675 to 4,023 s each on 16 vCPUs (AMD EPYC, Intel Xeon).", "HSE06 levels in VASP, 4 runs (98 to 103 atoms): 157 to 263 s each on 16 vCPUs (AMD EPYC).", "r²SCAN optical spectrum in VASP, 4 runs (98 to 103 atoms): 373 to 723 s each on 16 vCPUs (AMD EPYC, Intel Xeon).", "r²SCAN response to a field in VASP (again, by damped steps, as the Born charges had missed their sum rule) (98 atoms): 2,482 s on 16 vCPUs (AMD EPYC)."]}